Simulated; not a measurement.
{"formula": "BaSr7Ti8O24", "space_group": "Pm-3m", "property": "orbital make-up of the electronic states", "method": {"name": "r²SCAN, with Löwdin's projections of the states", "program": "our DFT code", "known_error": "In our tests on 61 crystals, our DFT code and VASP agreed within 0.05 eV on a centre and 1 point on a share nine times in ten, but another choice of orbitals often changes a share by 10 to 60% of itself, and typically moves a centre by 0.1 eV, or by 0.3 for an early metal's d and 0.7 for a metal's p."}, "notes": ["Our DFT code projects the states on free atoms' orbitals, made orthogonal by Löwdin's method, and our own script averages over energy, so counts and shares are approximate.", "A shell's centre is the mean energy of the middle 80% of its filled states, over all its element's atoms, and its marks are the means around their 10% and 90% points. Its count includes its share of the bonds, so a formally empty shell has one too.", "What a shell has below the lowest energy that is counted, as in the 2s bands of N, O and F, is left out, so its count can be short.", "Energies are from the valence-band top, and states are counted down to −12 eV, or −17 for Ba 5p. A shell may have gaps between its marks, so its centre is a mean and needn't be a level. Weight in a distant band can pull a mark far out, and the centre too.", "The shares of the highest filled and the lowest empty state are means over any states that are degenerate with them. Those within 0.3 eV can differ, since a flatter band nearby can outweigh that state.", "The rest of the states lies in shells that aren't named, such as most elements' outer s, or in no orbital, as between the atoms. Most metals' empty p shells aren't projected on, so their neighbours' counts and shares take in part of that weight.", "The empty d shells of Ba and Sr are projected on for the shares, and not for the counts.", "The d shells of Ba and Sr are wide enough to take in part of the neighbours' states, so their weight in the filled states can be too high.", "These states are calculated without spin–orbit coupling, which would split Ba 5p.", "The remaining notes are on the crystal's structure and ground state.", "The gap in r²SCAN is typically 20 to 30% too narrow, by our tests."], "structure": {"cell": {"a": 7.836}, "sites": [["Ba", "1a", 0, 0, 0], ["Sr", "1b", 0.5, 0.5, 0.5], ["Sr", "3c", 0, 0.5, 0.5], ["Sr", "3d", 0.5, 0, 0], ["Ti", "8g", 0.2513, 0.2513, 0.2513], ["O", "12i", 0, 0.2532, 0.2532], ["O", "12j", 0.5, 0.2513, 0.2513]], "relaxed_in": "r²SCAN", "starting_structure": "a calculated one from the Materials Project"}, "values": {"filled_shells": {"Ba 5p": {"electrons_per_atom": 5.9, "centre_eV": -10.17, "lower_mark_eV": -10.2, "upper_mark_eV": -7.9}, "Ti 3d": {"electrons_per_atom": 2.0, "centre_eV": -3.34, "lower_mark_eV": -4.3, "upper_mark_eV": -1.7}, "O 2p": {"electrons_per_atom": 5.1, "centre_eV": -2.26, "lower_mark_eV": -4.1, "upper_mark_eV": -0.6}}, "shares_within_0.3_eV_of_the_valence_band_top_percent": {"O 2p": 97, "Sr 4d": 1, "the rest": 1}, "shares_within_0.3_eV_of_the_conduction_band_bottom_percent": {"Ti 3d": 94, "O 2p": 3, "Sr 4d": 2}, "shares_of_the_highest_filled_state_percent": {"O 2p": 99, "the rest": 1}, "shares_of_the_lowest_empty_state_percent": {"Ti 3d": 96, "Sr 4d": 4, "Ba 5d": 1}}, "ground_state": {"method": "r²SCAN", "program": "our DFT code", "energy_above_hull_meV_per_atom": 3, "magnetic_order": "none"}, "notes_on_the_results": {"notes": ["The highest energy at which Ba 5p holds most of the states is −10.10 eV, and the next band begins 5.40 eV above that."]}, "run_times": {"this_property": ["Our DFT code, r²SCAN single point with density of states, 2 runs (40 atoms, 4×4×4 k-mesh, 7×7×7 k-mesh for the density of states): 33 to 34 s each on 16 vCPUs (AMD EPYC).", "Of these, the runs added for the analysis of the shells (methods run: r²SCAN) used 9.1 vCPU-minutes.", "Of these, the runs added for the analysis of the band edges (methods run: r²SCAN) used 8.8 vCPU-minutes.", "A calculation may also rest on runs that weren't added for it."]}}